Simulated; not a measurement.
{"series": "Responses to fields and strains: HfO2 with 1 Al on cation sites and 1 X on cation sites, in a cell of 32 formula units, stress-free", "what_changes": "the element X", "about": "These values are gathered from the members' own records, and the series may have further members that aren't given here. A pair of members is compared in the methods that have both. The methods disagree on it if two put it in opposite orders, each by more than any stated margin, and it's otherwise too close to tell if one is within that margin. Signs are counted likewise. A percentage is null where the mean size is within the margin. Agreement between methods doesn't show that they're right.", "quantities": [{"quantity": "the polar phase's mean static permittivity", "methods_and_checks": ["DFT, for one domain at 0 K, from structures that the learned potential PET-MAD proposed. Each functional has its own relaxations. Against measurements, the static permittivity of stress-free cells in r²SCAN+rVV10 had errors of −31 to +145% (8 values) in HfO2 and its alloys and −11 to +27% (6 values) in ZrO2 and its alloys."], "members": [{"member": "Nb", "r²SCAN+rVV10": 21.8, "r²SCAN": 22.6, "PBEsol": 23.1, "LDA": 21.8, "HSE06": 21.9}, {"member": "Ta", "r²SCAN+rVV10": 21.5, "r²SCAN": 22.3, "PBEsol": 22.8, "LDA": 21.5, "HSE06": 21.5}, {"member": "V", "r²SCAN+rVV10": 24.3, "r²SCAN": 25.0, "PBEsol": 26.1, "LDA": 24.4, "HSE06": 24.2}, {"member": "P", "note": "Its own record lists a doubt. Of two searches for the stress-free polar phase, before any neutral vacancy was added, the less distorted cell was kept, which lay 8% of the way to another phase or variant. The other, at 29%, was 9 meV per formula unit lower in r²SCAN+rVV10.", "r²SCAN+rVV10": 21.9, "r²SCAN": 23.0, "PBEsol": 23.3, "LDA": 21.8, "HSE06": 22.6}], "agreement": {"margin": 0.2, "all methods": {"on_each_member's_sign": {"agree": 4, "disagree": 0}, "on_each_pair's_order": {"agree": 5, "disagree": 0, "too_close_to_tell": 1}}, "r²SCAN against r²SCAN+rVV10": {"on_each_member's_sign": {"agree": 4, "disagree": 0}, "on_each_pair's_order": {"agree": 5, "disagree": 0, "too_close_to_tell": 1}, "mean_difference": 0.85, "mean_absolute_difference_as_percent_of_the_mean_size": 3.8, "mean_absolute_difference_in_changes_between_members_as_percent_of_their_mean_size": 14.1}, "PBEsol against r²SCAN+rVV10": {"on_each_member's_sign": {"agree": 4, "disagree": 0}, "on_each_pair's_order": {"agree": 5, "disagree": 0, "too_close_to_tell": 1}, "mean_difference": 1.45, "mean_absolute_difference_as_percent_of_the_mean_size": 6.5, "mean_absolute_difference_in_changes_between_members_as_percent_of_their_mean_size": 18.8}, "LDA against r²SCAN+rVV10": {"on_each_member's_sign": {"agree": 4, "disagree": 0}, "on_each_pair's_order": {"agree": 5, "disagree": 0, "too_close_to_tell": 1}, "mean_difference": 0.0, "mean_absolute_difference_as_percent_of_the_mean_size": 0.2, "mean_absolute_difference_in_changes_between_members_as_percent_of_their_mean_size": 7.1}, "HSE06 against r²SCAN+rVV10": {"on_each_member's_sign": {"agree": 4, "disagree": 0}, "on_each_pair's_order": {"agree": 5, "disagree": 0, "too_close_to_tell": 1}, "mean_difference": 0.175, "mean_absolute_difference_as_percent_of_the_mean_size": 1.0, "mean_absolute_difference_in_changes_between_members_as_percent_of_their_mean_size": 29.4}}}, {"quantity": "the polar phase's e33, in C/m²", "methods_and_checks": ["DFT, for one domain at 0 K, from structures that the learned potential PET-MAD proposed. Each functional has its own relaxations. Signs are for an axis along the polarisation, as counted from the fluorite structure. This quantity wasn't checked against measurements in HfO2 or ZrO2."], "members": [{"member": "Nb", "r²SCAN+rVV10": -1.49, "r²SCAN": -1.41, "PBEsol": -1.43, "LDA": -1.54, "HSE06": -1.45}, {"member": "Ta", "r²SCAN+rVV10": -1.48, "r²SCAN": -1.4, "PBEsol": -1.42, "LDA": -1.53, "HSE06": -1.43}, {"member": "V", "r²SCAN+rVV10": -1.6, "r²SCAN": -1.59, "PBEsol": -1.51, "LDA": -1.69, "HSE06": -1.63}, {"member": "P", "note": "Its own record lists a doubt. Of two searches for the stress-free polar phase, before any neutral vacancy was added, the less distorted cell was kept, which lay 8% of the way to another phase or variant. The other, at 29%, was 9 meV per formula unit lower in r²SCAN+rVV10.", "r²SCAN+rVV10": -1.44, "r²SCAN": -1.49, "PBEsol": -1.36, "LDA": -1.43, "HSE06": -1.59}], "agreement": {"margin": 0.015, "all methods": {"on_each_member's_sign": {"agree": 4, "disagree": 0}, "on_each_pair's_order": {"agree": 3, "disagree": 2, "too_close_to_tell": 1}}, "r²SCAN against r²SCAN+rVV10": {"on_each_member's_sign": {"agree": 4, "disagree": 0}, "on_each_pair's_order": {"agree": 3, "disagree": 2, "too_close_to_tell": 1}, "mean_difference": 0.03, "mean_absolute_difference_as_percent_of_the_mean_size": 3.7, "mean_absolute_difference_in_changes_between_members_as_percent_of_their_mean_size": 93.9}, "PBEsol against r²SCAN+rVV10": {"on_each_member's_sign": {"agree": 4, "disagree": 0}, "on_each_pair's_order": {"agree": 5, "disagree": 0, "too_close_to_tell": 1}, "mean_difference": 0.0725, "mean_absolute_difference_as_percent_of_the_mean_size": 4.8, "mean_absolute_difference_in_changes_between_members_as_percent_of_their_mean_size": 22.4}, "LDA against r²SCAN+rVV10": {"on_each_member's_sign": {"agree": 4, "disagree": 0}, "on_each_pair's_order": {"agree": 5, "disagree": 0, "too_close_to_tell": 1}, "mean_difference": -0.045, "mean_absolute_difference_as_percent_of_the_mean_size": 3.3, "mean_absolute_difference_in_changes_between_members_as_percent_of_their_mean_size": 61.2}, "HSE06 against r²SCAN+rVV10": {"on_each_member's_sign": {"agree": 4, "disagree": 0}, "on_each_pair's_order": {"agree": 3, "disagree": 2, "too_close_to_tell": 1}, "mean_difference": -0.0225, "mean_absolute_difference_as_percent_of_the_mean_size": 4.5, "mean_absolute_difference_in_changes_between_members_as_percent_of_their_mean_size": 136.7}}}, {"quantity": "the polar phase's d33 with its plane clamped, in pm/V", "methods_and_checks": ["DFT, for one domain at 0 K, from structures that the learned potential PET-MAD proposed. Each functional has its own relaxations. Signs are for an axis along the polarisation, as counted from the fluorite structure. This quantity wasn't checked against measurements in HfO2 or ZrO2."], "members": [{"member": "Nb", "r²SCAN+rVV10": -3.67, "r²SCAN": -3.47, "PBEsol": -3.69, "LDA": -3.83, "HSE06": -3.53}, {"member": "Ta", "r²SCAN+rVV10": -3.64, "r²SCAN": -3.43, "PBEsol": -3.66, "LDA": -3.81, "HSE06": -3.47}, {"member": "V", "r²SCAN+rVV10": -4.03, "r²SCAN": -4.02, "PBEsol": -3.99, "LDA": -4.37, "HSE06": -4.15}, {"member": "P", "note": "Its own record lists a doubt. Of two searches for the stress-free polar phase, before any neutral vacancy was added, the less distorted cell was kept, which lay 8% of the way to another phase or variant. The other, at 29%, was 9 meV per formula unit lower in r²SCAN+rVV10.", "r²SCAN+rVV10": -3.78, "r²SCAN": -3.99, "PBEsol": -3.74, "LDA": -3.76, "HSE06": -4.25}], "agreement": {"margin": 0.05, "all methods": {"on_each_member's_sign": {"agree": 4, "disagree": 0}, "on_each_pair's_order": {"agree": 2, "disagree": 2, "too_close_to_tell": 2}}, "r²SCAN against r²SCAN+rVV10": {"on_each_member's_sign": {"agree": 4, "disagree": 0}, "on_each_pair's_order": {"agree": 4, "disagree": 0, "too_close_to_tell": 2}, "mean_difference": 0.0525, "mean_absolute_difference_as_percent_of_the_mean_size": 4.2, "mean_absolute_difference_in_changes_between_members_as_percent_of_their_mean_size": 113.3}, "PBEsol against r²SCAN+rVV10": {"on_each_member's_sign": {"agree": 4, "disagree": 0}, "on_each_pair's_order": {"agree": 4, "disagree": 0, "too_close_to_tell": 2}, "mean_difference": 0.01, "mean_absolute_difference_as_percent_of_the_mean_size": 0.8, "mean_absolute_difference_in_changes_between_members_as_percent_of_their_mean_size": 18.7}, "LDA against r²SCAN+rVV10": {"on_each_member's_sign": {"agree": 4, "disagree": 0}, "on_each_pair's_order": {"agree": 3, "disagree": 1, "too_close_to_tell": 2}, "mean_difference": -0.162, "mean_absolute_difference_as_percent_of_the_mean_size": 4.6, "mean_absolute_difference_in_changes_between_members_as_percent_of_their_mean_size": 85.2}, "HSE06 against r²SCAN+rVV10": {"on_each_member's_sign": {"agree": 4, "disagree": 0}, "on_each_pair's_order": {"agree": 4, "disagree": 1, "too_close_to_tell": 1}, "mean_difference": -0.07, "mean_absolute_difference_as_percent_of_the_mean_size": 6.0, "mean_absolute_difference_in_changes_between_members_as_percent_of_their_mean_size": 170.3}}}, {"quantity": "the tetragonal phase's mean static permittivity", "methods_and_checks": ["DFT, for one domain at 0 K, from structures that the learned potential PET-MAD proposed. Each functional has its own relaxations. Against measurements, the static permittivity of stress-free cells in r²SCAN+rVV10 had errors of −31 to +145% (8 values) in HfO2 and its alloys and −11 to +27% (6 values) in ZrO2 and its alloys."], "members": [{"member": "Nb", "note": "In r²SCAN+rVV10, r²SCAN, PBEsol and HSE06 the tetragonal cell has distorted with the cell's own period, and only 23 to 70% of the Hf and Zr that could have eight bonds keep them. That can halve its permittivity. The other methods are in a less distorted form. In r²SCAN+rVV10 the tetragonal cell would deform if it were wholly free, so its permittivity is only that of a held cell. The other methods weren't tested for that.", "PBEsol": 30.2, "LDA": 62.0, "HSE06": 22.6}, {"member": "Ta", "note": "In r²SCAN+rVV10, r²SCAN, PBEsol and HSE06 the tetragonal cell has distorted with the cell's own period, and only 13 to 67% of the Hf and Zr that could have eight bonds keep them. That can halve its permittivity. The other methods are in a less distorted form. In r²SCAN+rVV10 the tetragonal cell would deform if it were wholly free, so its permittivity is only that of a held cell. The other methods weren't tested for that.", "PBEsol": 29.5, "LDA": 59.4, "HSE06": 27.3}, {"member": "V", "note": "In every method the tetragonal cell has distorted with the cell's own period, and only 57 to 63% of the Hf and Zr that could have eight bonds keep them. That can halve its permittivity.", "r²SCAN+rVV10": 43.5, "r²SCAN": 47.1, "PBEsol": 40.1, "LDA": 38.9, "HSE06": 40.3}, {"member": "P", "note": "In every method the tetragonal cell has distorted with the cell's own period, and only 53 to 57% of the Hf and Zr that could have eight bonds keep them. That can halve its permittivity.", "r²SCAN+rVV10": 37.3, "r²SCAN": 37.8, "PBEsol": 37.7, "LDA": 33.6, "HSE06": 35.6}]}, {"quantity": "the monoclinic phase's mean static permittivity", "methods_and_checks": ["DFT, for one domain at 0 K, from structures that the learned potential PET-MAD proposed. Each functional has its own relaxations. Against measurements, the static permittivity of stress-free cells in r²SCAN+rVV10 had errors of −31 to +145% (8 values) in HfO2 and its alloys and −11 to +27% (6 values) in ZrO2 and its alloys."], "members": [{"member": "Nb", "r²SCAN+rVV10": 17.8, "r²SCAN": 18.2, "PBEsol": 18.8, "LDA": 17.9, "HSE06": 17.6}, {"member": "Ta", "r²SCAN+rVV10": 17.7, "r²SCAN": 18.1, "PBEsol": 18.6, "LDA": 17.8, "HSE06": 17.5}, {"member": "V", "r²SCAN+rVV10": 18.7, "r²SCAN": 18.9, "PBEsol": 20.8, "LDA": 18.6, "HSE06": 18.3}, {"member": "P", "r²SCAN+rVV10": 17.5, "r²SCAN": 18.0, "PBEsol": 18.5, "LDA": 17.5, "HSE06": 17.6}], "agreement": {"margin": 0.2, "all methods": {"on_each_member's_sign": {"agree": 4, "disagree": 0}, "on_each_pair's_order": {"agree": 3, "disagree": 0, "too_close_to_tell": 3}}, "r²SCAN against r²SCAN+rVV10": {"on_each_member's_sign": {"agree": 4, "disagree": 0}, "on_each_pair's_order": {"agree": 3, "disagree": 0, "too_close_to_tell": 3}, "mean_difference": 0.375, "mean_absolute_difference_as_percent_of_the_mean_size": 2.1, "mean_absolute_difference_in_changes_between_members_as_percent_of_their_mean_size": 24.3}, "PBEsol against r²SCAN+rVV10": {"on_each_member's_sign": {"agree": 4, "disagree": 0}, "on_each_pair's_order": {"agree": 4, "disagree": 0, "too_close_to_tell": 2}, "mean_difference": 1.25, "mean_absolute_difference_as_percent_of_the_mean_size": 7.0, "mean_absolute_difference_in_changes_between_members_as_percent_of_their_mean_size": 97.3}, "LDA against r²SCAN+rVV10": {"on_each_member's_sign": {"agree": 4, "disagree": 0}, "on_each_pair's_order": {"agree": 4, "disagree": 0, "too_close_to_tell": 2}, "mean_difference": 0.025, "mean_absolute_difference_as_percent_of_the_mean_size": 0.4, "mean_absolute_difference_in_changes_between_members_as_percent_of_their_mean_size": 18.9}, "HSE06 against r²SCAN+rVV10": {"on_each_member's_sign": {"agree": 4, "disagree": 0}, "on_each_pair's_order": {"agree": 3, "disagree": 0, "too_close_to_tell": 3}, "mean_difference": -0.175, "mean_absolute_difference_as_percent_of_the_mean_size": 1.3, "mean_absolute_difference_in_changes_between_members_as_percent_of_their_mean_size": 40.5}}}]}